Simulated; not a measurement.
{"formula": "Sr2Bi2O5", "space_group": "P2_1/c", "property": "refractive index and optical absorption", "method": {"name": "r²SCAN by independent particles, moved to HSE06's gap, without excitons, local fields, phonons or spin–orbit coupling", "program": "dft", "known_error": "In our tests on 54 crystals with direct gaps over 1.2 eV, it missed the refractive index measured below the gap by 3% on average, while Abbe numbers were about a quarter too high, and absorption near the edge was often only half the measured."}, "notes": ["If p, d or f levels of Bi form a band edge, spin–orbit coupling mixes them, which can brighten a weak or forbidden transition, though not one that parity forbids, and can shrink the spread between polarisations.", "The onsets share the error of HSE06's gap. In our tests on 56 compounds of Tl, Pb or Bi, HSE06 without spin–orbit coupling missed the measured gap by 0.5 eV on average, and was usually too wide.", "Coordinates of k are in the reciprocal axes of the conventional cell.", "The remaining notes are on the crystal's structure and ground state.", "With spin–orbit coupling a gap in r²SCAN is usually too narrow, so it needn't be nearer the real one than the gap without."], "caution": "Some of these results are doubtful; see the notes after them.", "values": {"refractive_index_at_long_wavelengths": 2.17, "electronic_permittivity": 4.71, "refractive_index_at_589_nm": 2.26, "refractive_index_at_589_nm_by_polarisation": {"nearly perpendicular to the bc plane": 2.18, "along b": 2.23, "at 9° from c": 2.37}, "birefringence_at_long_wavelengths": 0.141, "birefringence_at_589_nm": 0.185, "abbe_number": 16, "onset_of_direct_absorption_at_1_per_μm_eV": 3.22, "onset_above_band_gap_eV": 0.13, "onset_of_direct_absorption_at_10_per_μm_eV": 4.17, "direct_absorption_at_589_nm_per_μm": 0, "efficiency_of_an_ideal_solar_cell_0.5_μm_thick_by_direct_absorption_percent": 2.6}, "structure": {"cell": {"a": 7.175, "b": 7.034, "c": 6.306, "beta": 103.94}, "sites": [["Sr", "4e", 0.3773, 0.0754, 0.2117], ["Bi", "4e", 0.1217, 0.6197, 0.2318], ["O", "2a", 0, 0, 0], ["O", "4e", 0.3064, 0.7007, 0.9542], ["O", "4e", 0.3214, 0.097, 0.7995]], "relaxed_in": "r²SCAN", "starting_structure": "a guess, made by putting other elements into another crystal's structure, and relaxing or resizing it with learned potentials"}, "ground_state": {"method": "r²SCAN", "program": "dft", "energy_above_hull_meV_per_atom": 16, "magnetic_order": "none"}, "notes_on_the_results": {"notes": ["Every transition is moved up by 0.57 eV, which makes the least direct gap 3.17 eV, as in HSE06. The band gap in HSE06 is 3.10 eV, and without phonons nothing is absorbed between the two.", "The transition across r²SCAN's least direct gap, at the zone-boundary point k = (0.5, 0, 0), is weak: its Kane energy 2|p|²/m is 0.67 eV, as a mean over polarisations. The first transition at that point whose mean Kane energy is 1 eV or more lies 1.79 eV higher.", "Some polarisation reaches 1 per μm at 3.18 eV, and at 4.05 eV all of them do, a spread of 0.87 eV. The first polarisation lies at 3° from c and the last at 4° from a, 78° apart.", "Up to 10 eV, the mean ε₂, smoothed, has peaks of 6.3 at 5.2 eV and 6.3 at 6.1 eV.", "Sunlight (AM1.5G) offers 1.4 mA/cm² above the band gap of 3.10 eV, of which a film 500 nm thick on a mirror, with no reflection at its front, absorbs 1.0 by direct transitions. With only the radiative loss of a perfect absorber with that gap, a film's efficiency would be 2.6%.", "Spin–orbit coupling, which is left out, narrows the least direct gap by 0.18 eV, and may move the onsets by as much.", "The remaining notes are on the crystal's structure and ground state.", "The crystal lies 16 meV per atom above another structure of this formula, one from the Materials Project in space group Pnma.", "Without spin–orbit coupling, a wide gap in r²SCAN of an oxide of Bi is typically within about 10% of the measured edge of absorption."]}, "run_times": {"this_property": ["HSE06 single point with band energies (18 atoms, 36 k-points, bands at 4 k-points): 32 s on 16 vCPUs (AMD EPYC).", "r²SCAN single point with independent-particle optics, 2 runs (18 atoms, 60 k-points): 23 s (1 k-point for the optics, 51 empty bands) and 9.9 min (83 empty bands) on 4 vCPUs (AMD EPYC).", "Together these used 50 vCPU-minutes."]}}